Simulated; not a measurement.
{"formula": "Ti2CoRh", "space_group": "P4/mmm", "property": "Bader charges", "method": {"name": "r²SCAN, with Bader's analysis of the density", "program": "our DFT code", "known_error": "In our tests on over 100 crystals, our DFT code's and VASP's mean charges of an element differed by 0.01 e in the median, and by about 0.3 e at most, in perchlorates, where our DFT code's match a calculation with all the electrons."}, "notes": ["A Bader charge is not an oxidation state: in a salt it's usually smaller, and in an alloy it also counts how the atoms share the space.", "Our own script averages the atoms' charges, and gives any maximum of the density on a bond between two like atoms of a non-metal or metalloid to those atoms.", "Electrons between the atoms, as in an electride, count as an atom's unless the density has a maximum there.", "The remaining notes are on the crystal's structure and ground state.", "r²SCAN can give a metal moments that are too large, or that the real one lacks, and can choose the wrong order."], "caution": "The crystal's structure or ground state is in some doubt; see the notes after the results.", "structure": {"cell": {"a": 3.001, "c": 6.24}, "sites": [["Ti", "2g", 0, 0, 0.2383], ["Co", "1c", 0.5, 0.5, 0], ["Rh", "1d", 0.5, 0.5, 0.5]], "relaxed_in": "r²SCAN", "starting_structure": "a calculated one from the Alexandria database"}, "values": {"mean_charges_e": {"Ti": 1.37, "Co": -1.24, "Rh": -1.51}, "mean_basin_volumes_Å3": {"Ti": 9.8, "Co": 16.6, "Rh": 20.1}}, "ground_state": {"method": "r²SCAN", "program": "our DFT code", "energy_above_hull_meV_per_atom": 0, "magnetic_order": "antiferromagnetic"}, "notes_on_the_results": {"notes": ["The remaining notes are on the crystal's structure and ground state.", "Against the structure on which the magnetic orders were first compared, the lowest one's relaxation strains the crystal by up to 2.0%."]}, "run_times": {"this_property": ["Our DFT code, r²SCAN single point with Bader charges (8 atoms, 1,936 k-points, spin-polarised): 24 s on 16 vCPUs (AMD EPYC)."]}}